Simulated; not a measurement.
{"formula": "Y2Si", "space_group": "Pnma", "property": "relaxed structure and formation energy", "method": {"name": "r²SCAN", "program": "dft", "known_error": "On alloys and other crystals with few anions or none in our tests, it missed measured formation enthalpies by 0.05 eV per atom and volumes by 1.5% on average. Its competing phases and elements may have used any of our builds. Put on one zero, their energies agreed within 0.13 meV per atom in nine of ten, but about one magnetic run in fifty ended in another state."}, "notes": ["A learned potential took the relaxation's first steps, and DFT finished it. No distortion of lower symmetry was looked for, except any that an order of spins or orbitals brings, so the crystal may be unstable against one.", "The hull is built from a list of measured and predicted phases of these elements, in the same method. Most of those were relaxed by a learned potential and then loosely by DFT, which in a few left the potential's cell as it was.", "In our tests the cohesive energies of 22 transition metals missed by 0.4 eV per atom on average, and a compound carries its elements' errors in proportion.", "The states at the Fermi level are averaged over about 0.1 eV.", "A label such as Y1 counts that element's sites, in the structure's order.", "The formation energy is relative to hcp Y (ferromagnetic in r²SCAN, unlike the real metal; the moments lower that metal by about 40 meV per Y atom) and diamond Si.", "Our list of phases has no other structure of this formula, so none was compared.", "r²SCAN can give a metal moments that are too large, or that the real one lacks, and can choose the wrong order."], "values": {"formation_energy_eV_per_atom": -0.642, "energy_above_hull_meV_per_atom": 55, "cohesive_energy_eV_per_atom": 4.94, "band_gap_eV": 0.0, "states_at_fermi_level_per_eV_per_atom": 0.37, "unenhanced_sommerfeld_coefficient_mJ_per_K2_per_mol_of_atoms": 0.88, "density_g_per_cm3": 4.46, "volume_Å3_per_atom": 25.54, "magnetic_order": "ferromagnetic", "kind_of_order_is_decided_in_this_method": true, "net_moment_μB_per_formula_unit": 1.83, "dimensions_of_bonding": 3, "is_polar": false, "nearest_neighbours_Å": {"Y–Si": 2.9}, "neighbours": {"Y1": "5 Si (2 at 3.11, 1 at 3.15 and 2 at 3.33 Å) and 8 Y at 3.47 to 3.74 Å", "Y2": "4 Si (1 at 2.90, 2 at 2.93 and 1 at 3.08 Å) and 8 Y at 3.29 to 3.70 Å", "Si": "9 Y at 2.90 to 3.33 Å"}, "lowest_mixture_of_other_formulas": [{"formula": "Y5Si3", "space_group": "P6_3/mcm", "share_of_atoms": 0.889, "formation_energy_eV_per_atom": -0.784, "structure_is_from": "the Materials Project"}, {"formula": "Y", "share_of_atoms": 0.111}], "energy_above_that_mixture_meV_per_atom": 55}, "structure": {"cell": {"a": 7.74, "b": 4.377, "c": 9.049}, "sites": [["Y", "4c", 0.0322, 0.25, 0.1651], ["Y", "4c", 0.1405, 0.25, 0.5636], ["Si", "4c", 0.2498, 0.25, 0.8706]], "relaxed_in": "r²SCAN", "before_relaxation": {"source": "a calculated one from the Open Quantum Materials Database", "space_group": "Pnma", "cell": {"a": 7.707, "b": 4.363, "c": 9.048}, "sites": [["Y", "4c", 0.0333, 0.25, 0.166], ["Y", "4c", 0.1396, 0.25, 0.5677], ["Si", "4c", 0.2465, 0.25, 0.8749]]}}, "run_times": {"relaxation_and_ground_state": ["The learned potential PET-MAD, first guess at the structure, which DFT may not use (12 atoms): 9 s on 4 vCPUs (Intel Xeon).", "r²SCAN single point, 2 runs (12 atoms): 13 s (168 k-points, light settings) and 20 s (36 k-points, spin-polarised) on 4 vCPUs (AMD EPYC).", "r²SCAN single point, 20 runs (spin-polarised): from 13 s (12 atoms, 168 k-points, light settings) to 1.9 min (24 atoms, 96 k-points, light settings) on 16 vCPUs, summing to 10 min.", "r²SCAN relaxation, 3 runs (12 atoms, 120 k-points, spin-polarised, 6 steps): 29 to 49 s each on 16 vCPUs (AMD EPYC), summing to 1.9 min.", "r²SCAN single point (12 atoms, 168 k-points, spin-polarised, light settings): 50 s on 16 vCPUs (AMD EPYC).", "r²SCAN single point with band energies (12 atoms, 320 k-points, bands at 156 k-points, spin-polarised): 27 s on 16 vCPUs (AMD EPYC).", "Together these used 3.7 vCPU-hours."]}}